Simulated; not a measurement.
{"title": "Selective deposition: a molecule's loss from a full layer of SiMe₂(nOct)(NMe₂) [(dimethylamino)dimethyl(octyl)silane] on bare Mo(110), by H₂ [hydrogen]", "notation": "A star marks what is bound to the surface. Where an atom or a bond is called the face's, it may be the layer's.", "scope": "Only a few sorts of loss were searched, and “the by-product” is whatever leaves the layer. The co-reactant has to react within the layer. Any that splits elsewhere on the metal and diffuses in is left out. No other isomer of what leaves was searched.", "series": [{"series": "Selective deposition: a molecule's loss from a layer of SiMe₂(nOct)(NMe₂) [(dimethylamino)dimethyl(octyl)silane] on each surface, by H₂ [hydrogen]", "what_changes": "the surface"}, {"series": "Selective deposition: a molecule's loss from a layer of each inhibitor on bare Mo(110), by H₂ [hydrogen]", "what_changes": "the inhibitor"}, {"series": "Selective deposition: a molecule's loss from a layer of SiMe₂(nOct)(NMe₂) [(dimethylamino)dimethyl(octyl)silane] on bare Mo(110), by each co-reactant", "what_changes": "the co-reactant"}], "method": {"slab": "The slab was cut from the bulk crystal, with 4 atomic layers. The lowest 2 are held at the bulk's places. Its pattern was then repeated in a wider cell. It carries a layer of SiC₁₂H₂₈N from SiMe₂(nOct)(NMe₂), held by C–Mo and N–Mo bonds (SiMe₂(nOct)(NMe₂) → SiC₁₂H₂₈N* + ½ H₂), with 4 in the cell, or 2.6 per nm². Learned potentials proposed that packing, and it's full by our own criterion. For each sort of loss up to three molecules were tried, from the half that the potential finds better held (or the nearest pairs, for a disulfide), and the easiest is given. A weaker one may go sooner, and the last ones later. For this record DFT relaxed all but the 44 held atoms of the slab's 256 (Mo₈₈Si₄C₄₈H₁₁₂N₄), in a periodic cell of 12.96 by 13.34 Å at 117° (1.54 nm²) that is 32.5 Å high.", "dft": "Plane-wave PAW DFT, with a cutoff of 510 eV (around which the plane waves fade out), a 2×2 mesh of k-points shifted from Γ by 0.5 and 0.5 of a step, Gaussian smearing of 0.2 eV and a dipole correction. Each gas is one molecule in a box, at the same cutoff. Structures were converged on r²SCAN+rVV10's own forces, to 0.03 eV/Å unless a doubt says otherwise, by our optimiser, in which a learned potential only chooses the next point. Each energy is then a single point with a search for lower electronic states, magnetic ones included. The values in optB88-vdW, rev-vdW-DF2 and RPBE are such single points on r²SCAN+rVV10's structures, and not those methods' own minima or saddles. RPBE has no dispersion term, so can put a state that dispersion binds, as it does a large adsorbed molecule, far too high.", "search_for_poses": "The bound state is the lowest unreacted one that the searches for reactions met, so only places near the reacting sites were tried.", "search_for_reactions": "The sorts of reaction were chosen by rule, from the molecule's groups and the face's sites. Each was searched with the potential PET-MAD (PET-MAD-S 1.6, learned from r²SCAN without spin), with D3(BJ) added, from many docked starts at a few sites of each kind, by climbing from half-made bonds and by driving them. DFT followed the likeliest paths of the likeliest sorts, going by their tops and by how firmly their products are held. A product is its own path's unless its outcome says otherwise, and a lower one may lie at another site. A saddle has a negative curvature in DFT, and was followed down on both sides. No barrier was searched for between the gas, the bound state and a path's own start. A lower path, or another reaction altogether, may exist.", "warnings": "The optimiser's points go through the program's interface for dynamics, which can warn of a trajectory's energy whenever the search jumps to an unrelated structure. A real change of electronic state at a given structure shows against its single point, and is then listed as a doubt.", "states": "All of these are r²SCAN+rVV10's, unless a key names another method. An atom's number is its place in the cell, and a bonded neighbour is any atom within about 1.3 times the sum of the covalent radii, which at a saddle can be a mere contact. Energies count from the surface before the step, with any arriving gas far away. An imaginary wavenumber is from DFT's curvature along a direction that the optimiser's model gave, so its size is a lower limit. Where a molecule has no bound empty level, its LUMO is a state of its box. The dipole is the whole cell's, and is positive where its positive end is on top. Lists of vibrations hold the other atoms still, and so can give a smaller imaginary one. Positions are those of the molecule and the atoms that hold it, with the vacuum along +z."}, "known_errors": ["This method's transition states missed our check against measurements: r²SCAN+rVV10 put 18 of 19, mostly of small molecules on silicon and metals, lower against the gas than experiments do, and was off by 0.38 eV on average (76% of their mean size, or 3.7 decades in a rate at 250 °C), and rev-vdW-DF2 by 0.30 eV (59%). A second check judged r²SCAN+rVV10's mean errors by pass marks that we fixed beforehand. Its measurements are mostly of small molecules, and its desorptions mostly of weakly bound ones, near 200 K. The 55 free-energy barriers to desorption from metals were 22% off, mostly too high, which passes, but is no better than guessing one value for all (rev-vdW-DF2 was 30% off, mostly too low, and misses). Without Au and Ag r²SCAN+rVV10's error is 32%, which would miss. The 31 on bare oxides and graphite were 18% off, which passes (rev-vdW-DF2 was 29% off, and misses). The 20 prefactors of desorption were 1.5 decades off, mostly too high, which only just passes, but is no better than guessing one value for all. The 16 free-energy barriers to a first reaction on metals were 26% off, mostly too low, which misses (rev-vdW-DF2 was 26% off, mostly too low, and misses). The 14 free-energy barriers to a layer's decomposition on metals were 51% off, mostly too high, which misses, and is no better than guessing one value for all (rev-vdW-DF2 was 50% off, and misses). The worst was four times too high, in a perfect layer that left its fragments no free site, and 3 more layers gave no value. The 10 chances that a precursor reacts at a collision were 4.2 decades off, too high in 8, which misses, and is no better than guessing one value for all (rev-vdW-DF2 was 4.0 decades off, too high in 8, and misses). About half of those references are our estimates from the dose that saturates a face, whereas the calculation is for its best site. The 12 chances that H₂ or CH₄ reacts at a collision with a metal were 1.6 decades off, too high in 12, which passes (rev-vdW-DF2 was 1.0 decades off, too high in 10, and passes). The 43 full layers' densities were 27% off, which misses. On metals the outcome was right for 42 of 43 molecules that react on heating, and 18 of 27 that leave whole, which misses. Another 5 of its slowest cases hadn't ended. No rate was checked for a precursor of Mo, Ru or Hf, on a native oxide, or for any precursor on a layer.", "Outside the rates, energies are electronic ones, extrapolated to no smearing, with no zero-point, thermal or entropy terms and no spin–orbit coupling. They hold for this slab and coverage, and the slab's size wasn't varied for this case.", "The layer is one small, perfect patch, and its neighbours' rearranging adds noise to every energy. A molecule beside a gap, a step or an earlier loss may go much sooner. One that has made further bonds to the face or to its neighbours, which this layer leaves out, may go much later.", "These are calculated steps on ideal slabs, and no forecast of whether or where a film grows, even where the methods agree. A rule that we built on such steps called 22 of 50 published cases of selective deposition rightly (44%), where always saying “no selectivity” gets 25."], "doubts": ["Some of these results are doubtful; see the notes after them."], "binding": {"value": {"quantity": "adsorption energy, which is negative where it binds. With its sign turned it's the barrier to desorption, if none lies in the way of adsorption", "eV": {"r²SCAN+rVV10": -0.01, "optB88-vdW": -0.05, "rev-vdW-DF2": -0.02, "RPBE": 0.12}, "agreement": "The slab's 3 methods with dispersion agree on the sign, and span 0.04 eV."}, "held_by": "no bond or hydrogen bond, going by distances", "shortest_distances_Å": {"its H to the face's H": 2.2}, "states": {"the surface alone": {"bonded_neighbours_Å": {"H110": "C99 1.10", "H195": "C183 1.10"}, "bader_charges_e": {"H110": -0.02, "H195": -0.03}, "work_function_eV": 2.55, "dipole_e_Å": 1.96}, "the free molecule": {"bonded_neighbours_Å": {"H257": "H258 0.74", "H258": "H257 0.74"}, "bader_charges_e": {"H257": 0.0, "H258": 0.0}, "homo_lumo_gap_eV": {"r²SCAN+rVV10": 10.91}}, "the bound molecule": {"bonded_neighbours_Å": {"H110": "C99 1.10", "H195": "C183 1.10", "H257": "H258 0.74", "H258": "H257 0.74"}, "bader_charges_e": {"H110": -0.03, "H195": -0.03, "H257": 0.0, "H258": 0.0, "sum over the atoms from the gas": -0.01}, "work_function_eV": 2.54, "dipole_e_Å": 1.97}}, "vibrations": {"method": "r²SCAN+rVV10, harmonic, with imaginary wavenumbers written as negative", "moving_atoms": "H2", "zero_point_energy_less_the_reactants_eV": 0.06, "wavenumbers_per_cm": [4395, 296, 265, 225, 183, -72]}, "positions_Å": "C99 5.73 9.32 20.32; H110 4.79 9.39 20.88; C183 0.24 9.60 21.37; H195 0.52 10.23 20.52; H257 2.95 9.56 19.44; H258 2.35 10.00 19.33"}, "reactions": [{"sort": "the group's replacement by the co-reactant", "equation": "C₁₂H₂₈NSi* + H₂ → SiMe₂(nOct)(NMe₂) + H*", "reacting_bonds": {"where_the_path's_search_began": "at a Mo atom bonded to one C and ten Mo, for the first molecule that was tried", "bonds_to_form": ["H258–C94"], "bonds_to_break": ["H257–H258"], "pairs_that_the_search_drew_together": ["H257–Mo70"], "bonds_free_to_break_or_stay": ["C94–Mo69", "C94–Mo70", "C94–Mo73"]}, "outcome": "Two saddles were found on the path. DFT relaxed another start at this site to a minimum with the by-product still adsorbed, and that gives the products on the surface. This path wasn't joined to it.", "doubts": ["Some of these results are doubtful; see the notes after them."], "values": [{"quantity": "barrier, from the bound molecule to the highest saddle", "eV": {"r²SCAN+rVV10": 0.86, "optB88-vdW": 0.87, "rev-vdW-DF2": 0.85, "RPBE": 0.86}, "agreement": "The slab's 3 methods with dispersion span 0.02 eV, or 2% of r²SCAN+rVV10's value."}, {"quantity": "energy of the highest saddle, from the reactants apart", "eV": {"r²SCAN+rVV10": 0.84, "optB88-vdW": 0.82, "rev-vdW-DF2": 0.84, "RPBE": 0.98}, "agreement": "The slab's 3 methods with dispersion agree on the sign, and span 0.02 eV, or 2% of r²SCAN+rVV10's value. RPBE, without dispersion, has the same sign as r²SCAN+rVV10."}, {"quantity": "largest rise to a saddle on the path itself, between the two states that give it in r²SCAN+rVV10", "definition": "The energy of saddle 2 less that of intermediate 1. It's the path's largest rise from a minimum to a later saddle.", "eV": {"r²SCAN+rVV10": 1.71, "optB88-vdW": 1.56, "rev-vdW-DF2": 1.58, "RPBE": 1.45}, "agreement": "The slab's 3 methods with dispersion span 0.15 eV, or 9% of r²SCAN+rVV10's value."}, {"quantity": "reaction energy with all the products on the surface, from the reactants apart", "eV": {"r²SCAN+rVV10": -0.93, "optB88-vdW": -1.14, "rev-vdW-DF2": -0.99, "RPBE": -1.87}, "agreement": "The slab's 3 methods with dispersion agree on the sign, and span 0.21 eV, or 23% of r²SCAN+rVV10's value. RPBE, without dispersion, has the same sign as r²SCAN+rVV10."}, {"quantity": "reaction energy with the by-product in the gas, from the reactants apart", "eV": {"r²SCAN+rVV10": 0.53, "optB88-vdW": 0.94, "rev-vdW-DF2": 0.42, "RPBE": -3.45}, "agreement": "The slab's 3 methods with dispersion agree on the sign, and span 0.52 eV, or 98% of r²SCAN+rVV10's value. RPBE, without dispersion, has the opposite sign to r²SCAN+rVV10."}, {"quantity": "desorption energy of the by-product, which includes the surface's relaxation afterwards, with no barrier searched for", "eV": {"r²SCAN+rVV10": 1.46, "optB88-vdW": 2.08, "rev-vdW-DF2": 1.4, "RPBE": -1.58}, "agreement": "The slab's 3 methods with dispersion agree on the sign, and span 0.68 eV, or 47% of r²SCAN+rVV10's value. RPBE, without dispersion, has the opposite sign to r²SCAN+rVV10."}], "states": [{"state": "the path's start", "is": "a minimum", "energy_eV": -0.01, "lengths_Å": {"H258–C94": 5.61, "H257–H258": 0.74, "H257–Mo70": 7.69, "C94–Mo69": 2.38, "C94–Mo70": 2.36, "C94–Mo73": 2.42}, "bonded_neighbours_Å": {"Mo69": "H96 2.17, C94 2.38, 10 Mo at 2.61 to 3.18", "Mo70": "C94 2.36, 10 Mo at 2.65 to 3.18", "Mo73": "H95 1.96, C94 2.42, 10 Mo at 2.61 to 3.17", "C94": "H96 1.12, H95 1.16, Si89 1.86, Mo70 2.36, Mo69 2.38, Mo73 2.42", "H257": "H258 0.74", "H258": "H257 0.74"}, "bader_charges_e": {"Mo69": 0.15, "Mo70": 0.15, "Mo73": 0.1, "C94": -1.25, "H257": 0.0, "H258": 0.0, "sum over the atoms from the gas": -0.01}, "work_function_eV": 2.54, "dipole_e_Å": 1.97}, {"state": "saddle 1", "is": "a saddle", "energy_eV": 0.84, "lengths_Å": {"H258–C94": 2.82, "H257–H258": 0.75, "H257–Mo70": 3.42, "C94–Mo69": 2.41, "C94–Mo70": 2.31, "C94–Mo73": 2.47}, "angles_deg": {"H257–H258–C94": 59, "Mo69–C94–H258": 88, "Mo70–C94–H258": 104, "Mo73–C94–H258": 154}, "imaginary_wavenumber_per_cm": 154, "bonded_neighbours_Å": {"Mo69": "C94 2.41, 10 Mo at 2.64 to 3.17", "Mo70": "C94 2.31, 10 Mo at 2.66 to 3.15", "Mo73": "H95 1.99, C94 2.47, 10 Mo at 2.61 to 3.18", "C94": "H96 1.12, H95 1.15, Si89 1.88, Mo70 2.31, Mo69 2.41, Mo73 2.47", "H257": "H258 0.75", "H258": "H257 0.75"}, "bader_charges_e": {"Mo69": 0.14, "Mo70": 0.16, "Mo73": 0.1, "C94": -1.24, "H257": 0.0, "H258": -0.06}, "work_function_eV": 2.6, "dipole_e_Å": 1.92}, {"state": "intermediate 1", "is": "a minimum", "energy_eV": -1.51, "lengths_Å": {"H258–C94": 2.92, "H257–H258": 2.71, "H257–Mo70": 1.99, "C94–Mo69": 2.38, "C94–Mo70": 2.36, "C94–Mo73": 2.41}, "bonded_neighbours_Å": {"Mo69": "H258 2.02, H96 2.14, C94 2.38, 10 Mo at 2.62 to 3.16", "Mo70": "H257 1.99, C94 2.36, 10 Mo at 2.67 to 3.18", "Mo73": "H95 1.98, C94 2.41, 10 Mo at 2.60 to 3.19", "C94": "H96 1.13, H95 1.15, Si89 1.86, Mo70 2.36, Mo69 2.38, Mo73 2.41", "H257": "Mo67 1.92, Mo70 1.99, Mo75 2.02", "H258": "Mo87 1.91, Mo67 1.97, Mo69 2.02"}, "bader_charges_e": {"Mo69": 0.28, "Mo70": 0.32, "Mo73": 0.11, "C94": -1.25, "H257": -0.5, "H258": -0.49}, "work_function_eV": 2.63, "dipole_e_Å": 1.89, "other_bonds_since_the_reactants": "Mo67–H257, Mo67–H258, Mo69–H258, Mo75–H257 and Mo87–H258 formed"}, {"state": "saddle 2", "is": "a saddle", "energy_eV": 0.2, "lengths_Å": {"H258–C94": 1.43, "H257–H258": 2.19, "H257–Mo70": 2.01, "C94–Mo69": 2.62, "C94–Mo70": 2.54, "C94–Mo73": 2.67}, "angles_deg": {"H257–H258–C94": 131, "Mo69–C94–H258": 51, "Mo70–C94–H258": 48, "Mo73–C94–H258": 103}, "imaginary_wavenumber_per_cm": 1060, "bonded_neighbours_Å": {"Mo69": "H258 2.06, 10 Mo at 2.60 to 3.17, C94 2.62", "Mo70": "H258 1.90, H257 2.01, C94 2.54, 10 Mo at 2.70 to 3.18", "Mo73": "H95 2.06, 10 Mo at 2.61 to 3.19, C94 2.67", "C94": "H96 1.11, H95 1.15, Si89 1.91, Mo70 2.54, Mo69 2.62, Mo73 2.67", "H257": "Mo75 1.96, Mo67 1.96, Mo70 2.01", "H258": "Mo70 1.90, Mo69 2.06"}, "bader_charges_e": {"Mo69": 0.09, "Mo70": 0.23, "Mo73": 0.04, "C94": -1.03, "H257": -0.49, "H258": -0.14}, "work_function_eV": 2.65, "dipole_e_Å": 1.88, "other_bonds_since_the_reactants": "Mo67–H257 and Mo75–H257 formed"}, {"state": "the path's end", "is": "a minimum", "energy_eV": -0.7, "lengths_Å": {"H258–C94": 1.1, "H257–H258": 2.62, "H257–Mo70": 2.0, "C94–Mo69": 3.91, "C94–Mo70": 3.54, "C94–Mo73": 3.68}, "bonded_neighbours_Å": {"Mo69": "10 Mo at 2.61 to 3.17", "Mo70": "H257 2.00, 10 Mo at 2.66 to 3.13", "Mo73": "10 Mo at 2.63 to 3.16", "C94": "H96 1.09, H95 1.10, H258 1.10, Si89 1.87", "H257": "Mo67 1.93, Mo70 2.00, Mo75 2.05", "H258": "C94 1.10"}, "bader_charges_e": {"Mo69": -0.05, "Mo70": 0.1, "Mo73": -0.04, "C94": -0.76, "H257": -0.51, "H258": -0.01}, "work_function_eV": 2.8, "dipole_e_Å": 1.76, "other_bonds_since_the_reactants": "Mo67–H257 and Mo75–H257 formed, and Mo69–H96 and Mo73–H95 parted"}, {"state": "the surface after the step", "is": "a minimum", "lengths_Å": {"H257–Mo70": 1.99}, "bonded_neighbours_Å": {"Mo69": "10 Mo at 2.62 to 3.16", "Mo70": "H257 1.99, 10 Mo at 2.68 to 3.13", "Mo73": "10 Mo at 2.64 to 3.16", "H257": "Mo67 1.93, Mo70 1.99, Mo75 2.05"}, "bader_charges_e": {"Mo69": -0.06, "Mo70": 0.06, "Mo73": -0.06, "H257": -0.52}, "work_function_eV": 2.77, "dipole_e_Å": 1.78, "other_bonds_since_the_reactants": "Mo67–H257 and Mo75–H257 formed"}, {"state": "the leaving gas", "is": "a molecule of SiC₁₂H₂₉N", "lengths_Å": {"H258–C94": 1.09}, "bonded_neighbours_Å": {"C94": "H95 1.09, H258 1.09, H96 1.09, Si89 1.87", "H258": "C94 1.09"}, "bader_charges_e": {"C94": -0.72, "H258": -0.01}, "homo_lumo_gap_eV": {"r²SCAN+rVV10": 4.69}}, {"state": "the products together on the surface", "bonded_neighbours_Å": {"Mo69": "10 Mo at 2.63 to 3.18", "Mo70": "H257 1.99, 10 Mo at 2.68 to 3.14", "Mo73": "10 Mo at 2.64 to 3.16", "C94": "H95 1.09, H96 1.09, H258 1.10, Si89 1.87", "H257": "Mo67 1.93, Mo70 1.99, Mo75 2.06", "H258": "C94 1.10"}, "bader_charges_e": {"Mo69": -0.06, "Mo70": 0.07, "Mo73": -0.06, "C94": -0.75, "H257": -0.52, "H258": 0.02}, "work_function_eV": 2.85, "dipole_e_Å": 1.72}], "vibrations_at_its_top": {"method": "r²SCAN+rVV10, harmonic, with imaginary wavenumbers written as negative", "moving_atoms": "C12H31NSi", "zero_point_energy_less_the_reactants_eV": 0.18, "wavenumbers_per_cm": [4229, 3161, 3151, 3139, 3115, 3091, 3088, 3079, 3071, 3040, 3036, 3032, 3029, 3021, 3020, 3014, 3009, 3006, 2999, 2988, 2987, 2983, 2971, 2970, 2967, 2933, 2930, 2755, 2648, 2367, 1501, 1499, 1492, 1486, 1485, 1483, 1481, 1475, 1472, 1468, 1467, 1463, 1445, 1442, 1436, 1429, 1394, 1392, 1384, 1382, 1356, 1346, 1334, 1324, 1319, 1316, 1312, 1283, 1269, 1258, 1238, 1237, 1235, 1209, 1171, 1163, 1157, 1134, 1118, 1112, 1102, 1079, 1074, 1051, 1036, 1034, 1012, 1005, 979, 946, 936, 935, 907, 899, 879, 865, 810, 785, 776, 772, 742, 731, 728, 722, 682, 662, 640, 595, 589, 539, 515, 499, 450, 430, 423, 410, 381, 370, 362, 337, 325, 314, 301, 281, 269, 265, 252, 227, 209, 201, 181, 165, 156, 145, 125, 124, 115, 96, 89, 80, 69, 51, 44, 38, -129]}, "positions_Å": {"saddle 1": "Mo69 3.82 8.64 12.61; Mo70 3.42 5.98 12.64; Mo73 1.13 8.03 12.57; Si89 2.57 6.24 15.84; C90 1.86 7.26 17.25; H91 0.87 7.64 17.03; H92 2.51 8.12 17.44; H93 1.79 6.69 18.18; C94 2.72 7.38 14.35; H95 1.63 7.74 14.48; H96 3.30 8.25 14.72; C97 6.55 11.14 21.16; C98 6.79 9.65 21.00; C99 5.74 8.98 20.12; C100 5.87 7.47 20.03; C101 4.79 6.84 19.16; C102 4.92 5.34 18.98; C103 3.91 4.74 18.00; C104 4.05 5.31 16.57; H105 6.49 11.63 20.18; H106 7.35 11.63 21.72; H107 5.61 11.34 21.68; H108 7.78 9.47 20.58; H109 6.79 9.17 21.99; H110 4.74 9.23 20.51; H111 5.79 9.41 19.11; H112 6.86 7.21 19.62; H113 5.83 7.03 21.04; H114 4.81 7.34 18.18; H115 3.80 7.08 19.59; H116 5.94 5.11 18.62; H117 4.82 4.84 19.95; H118 2.90 4.87 18.40; H119 4.06 3.65 17.96; H120 4.89 6.00 16.57; H121 4.35 4.54 15.86; C122 1.95 3.67 15.55; N123 1.34 4.99 15.36; C124 0.11 5.04 16.14; H125 1.27 2.87 15.27; H126 2.85 3.57 14.93; H127 2.25 3.51 16.59; H128 -0.37 6.02 16.06; H129 0.28 4.82 17.21; H130 -0.60 4.29 15.75; H257 5.07 7.46 15.24; H258 5.01 7.72 15.94", "the surface after the step": "Mo67 6.12 6.49 12.58; Mo69 3.81 8.61 12.55; Mo70 3.42 5.92 12.63; Mo73 1.14 8.07 12.59; Mo75 5.69 3.77 12.60; H257 5.01 5.36 13.69"}, "notes_on_the_results": {"doubts": ["At saddle 1 none of the step's own bonds is clearly forming or breaking: each is either well beyond a bond's length or little changed by the unstable mode, in which H258 moves most. So it's either a very loose saddle or that of another motion on the way, such as a group's turning. Values that rest on it are this path's, and a better path may lie lower."]}}], "rates": {"about": "Rates are by transition-state theory, from each named method's energies on r²SCAN+rVV10's structures, with a value for each temperature. The spread is the range of the methods' logarithms. rev-vdW-DF2 and optB88-vdW are close kin, so their agreement shows little. Gases are ideal, with their translation, rigid rotation, symmetry number and spin. Calculated vibrations are r²SCAN+rVV10's harmonic ones, of the whole molecule and of the surface's light atoms that it engages. A small imaginary one counts as real, and any under 50 cm⁻¹ is raised to that. Every site is taken to cover 0.2 nm², to match the calculated one, to ignore its neighbours and to trap each molecule that strikes it while it's empty. Desorption follows from that by detailed balance. “At once” marks a constant over kT/h, about 10¹³ s⁻¹, where this theory fails and no spread is given. A reaction's rate is how fast an unreacted site is converted for good, if that were its only reaction. A layer's group that leaves as a molecule counts as lost only once it's in the gas. The rate includes the wait for a molecule, so it can't exceed the collisions, and methods that all reach that limit may still differ on the barrier. Tunnelling, other conformers and a weakly bound molecule's free gliding are left out, so the spread isn't the whole error. These are single steps on an ideal face, and not rates of growth.", "celsius": [150, 250, 350, 450], "gas_pressure_Pa": 10, "log10_collisions_with_a_site_per_second": [5.3, 5.2, 5.2, 5.1], "the_whole_molecule": {"vibrations": "calculated", "entropy_of_adsorption_J_per_mol_K_at_250_C_and_1_bar": -77, "desorption": {"log10_rate_constant_per_second": {"r²SCAN+rVV10": ["at once", "at once", "at once", "at once"], "rev-vdW-DF2": ["at once", "at once", "at once", "at once"], "optB88-vdW": ["at once", "at once", "at once", "at once"]}}, "log10_share_of_sites_taken_if_it_did_not_react": {"r²SCAN+rVV10": [-8.7, -8.6, -8.5, -8.4], "rev-vdW-DF2": [-8.7, -8.6, -8.5, -8.4], "optB88-vdW": [-8.3, -8.3, -8.2, -8.2], "spread": [0.4, 0.3, 0.3, 0.2]}}, "reactions": [{"equation": "C₁₂H₂₈NSi* + H₂ → SiMe₂(nOct)(NMe₂) + H*", "vibrations": "calculated", "over_its_transition_state_from_the_bound_molecule": {"log10_prefactor_per_second_at_250_C": 10.5, "arrhenius_activation_energy_eV_at_250_C": {"r²SCAN+rVV10": 0.9, "rev-vdW-DF2": 0.9, "optB88-vdW": 0.92}, "log10_rate_constant_per_second": {"r²SCAN+rVV10": [-0.3, 1.8, 3.2, 4.2], "rev-vdW-DF2": [-0.3, 1.8, 3.2, 4.2], "optB88-vdW": [-0.5, 1.6, 3.0, 4.1], "spread": [0.2, 0.2, 0.2, 0.1]}}, "log10_reverse_rate_constant_per_second": {"r²SCAN+rVV10": [-10.5, -6.6, -3.9, -1.9], "rev-vdW-DF2": [-11.1, -7.1, -4.3, -2.3], "optB88-vdW": [-12.8, -8.4, -5.4, -3.3], "spread": [2.3, 1.8, 1.5, 1.4]}, "desorption_of_its_by_product": {"log10_prefactor_per_second_at_250_C": 19.6, "arrhenius_activation_energy_eV_at_250_C": {"r²SCAN+rVV10": 1.37, "rev-vdW-DF2": 1.32, "optB88-vdW": 1.99}, "log10_rate_constant_per_second": {"r²SCAN+rVV10": [3.3, 6.4, 8.5, 10.0], "rev-vdW-DF2": [3.9, 6.9, 9.0, 10.4], "optB88-vdW": [-4.1, 0.5, 3.5, 5.7], "spread": [8.0, 6.4, 5.5, 4.7]}}, "log10_chance_that_a_colliding_molecule_reacts_before_it_leaves": {"r²SCAN+rVV10": [-14.3, -12.0, -10.5, -9.4], "rev-vdW-DF2": [-14.2, -12.0, -10.5, -9.4], "optB88-vdW": [-14.1, -11.9, -10.4, -9.3], "spread": [0.2, 0.1, 0.1, 0.1]}, "log10_rate_per_site_per_second": {"r²SCAN+rVV10": [-9.0, -6.8, -5.3, -4.2], "rev-vdW-DF2": [-9.0, -6.8, -5.3, -4.2], "optB88-vdW": [-8.8, -6.7, -5.2, -4.1], "spread": [0.2, 0.1, 0.1, 0.1]}}]}, "notes_on_the_results": {"doubts": ["The layer is crowded, in that its weakest molecule gains 1.4 eV less than a lone one in r²SCAN+rVV10. Any one molecule's loss can relieve that, so a fast loss may only thin the layer."]}, "run_times": ["r²SCAN+rVV10 relaxation, with the learned potential PET-MAD choosing the steps, 10 runs (215 to 258 atoms): 207 to 1,060 s each on 16 vCPUs (AMD EPYC, Intel Xeon).", "r²SCAN+rVV10 single point, with a search for lower electronic states, 18 runs (215 to 258 atoms): 1,296 to 4,808 s each on 16 vCPUs (AMD EPYC, Intel Xeon).", "r²SCAN+rVV10 relaxation of a molecule in the DFT code, with the learned potential PET-MAD choosing the steps (2 atoms): 15 s on 8 vCPUs (AMD EPYC).", "r²SCAN+rVV10 single point of a molecule in the DFT code, with a search for lower electronic states (2 atoms): 15 s on 8 vCPUs (AMD EPYC).", "search for the step's paths with the learned potential PET-MAD and D3(BJ) (258 atoms): 10,656 s on 32 vCPUs (AMD EPYC).", "r²SCAN+rVV10 search for saddles and their ends in the DFT code, with the learned potential PET-MAD choosing the steps, 7 runs (258 atoms): 4,143 to 17,893 s each on 16 vCPUs (AMD EPYC, Intel Xeon).", "r²SCAN+rVV10 relaxation of a molecule in the DFT code, with the learned potential PET-MAD choosing the steps, 2 runs (43 atoms): 114 to 264 s each on 16 vCPUs (Intel Xeon).", "r²SCAN+rVV10 single point of a molecule in the DFT code, with a search for lower electronic states, 2 runs (43 atoms): 35 to 82 s each on 16 vCPUs (AMD EPYC).", "anneals by molecular dynamics, and relaxations with a learned potential, and not DFT, 2 runs (215 atoms): 56 to 58 s each on one shared H100.", "rev-vdW-DF2 single point of a molecule in the DFT code, with a search for lower electronic states (2 atoms): 9 s on 8 vCPUs (AMD EPYC).", "optB88-vdW single point of a molecule in the DFT code, with a search for lower electronic states (2 atoms): 10 s on 8 vCPUs (AMD EPYC).", "RPBE single point of a molecule in the DFT code, with a search for lower electronic states (2 atoms): 5 s on 8 vCPUs (AMD EPYC).", "rev-vdW-DF2 single point of a molecule in the DFT code, with a search for lower electronic states, 2 runs (43 atoms): 57 to 74 s each on 16 vCPUs (Intel Xeon).", "optB88-vdW single point of a molecule in the DFT code, with a search for lower electronic states, 2 runs (43 atoms): 23 to 30 s each on 16 vCPUs (AMD EPYC).", "RPBE single point of a molecule in the DFT code, with a search for lower electronic states, 2 runs (43 atoms): 16 to 30 s each on 16 vCPUs (AMD EPYC, Intel Xeon).", "rev-vdW-DF2 single point, with a search for lower electronic states, 2 runs (256 to 258 atoms): 807 to 2,536 s each on 16 vCPUs (AMD EPYC, Intel Xeon).", "optB88-vdW single point, with a search for lower electronic states, 2 runs (256 to 258 atoms): 928 to 2,373 s each on 16 vCPUs (Intel Xeon).", "RPBE single point, with a search for lower electronic states, 2 runs (256 to 258 atoms): 782 to 2,661 s each on 16 vCPUs (AMD EPYC, Intel Xeon).", "rev-vdW-DF2 single points on 4 structures in the DFT code, with a search for lower electronic states (258 atoms): 10,011 s on 16 vCPUs (Intel Xeon).", "optB88-vdW single points on 4 structures in the DFT code, with a search for lower electronic states (258 atoms): 10,477 s on 16 vCPUs (Intel Xeon).", "RPBE single points on 4 structures in the DFT code, with a search for lower electronic states (258 atoms): 10,226 s on 16 vCPUs (Intel Xeon).", "rev-vdW-DF2 single points on 6 structures in the DFT code, with a search for lower electronic states (258 atoms): 4,338 s on 16 vCPUs (AMD EPYC).", "optB88-vdW single points on 6 structures in the DFT code, with a search for lower electronic states (258 atoms): 4,576 s on 16 vCPUs (AMD EPYC).", "RPBE single points on 6 structures in the DFT code, with a search for lower electronic states (258 atoms): 5,633 s on 16 vCPUs (Intel Xeon).", "r²SCAN+rVV10 force constants by finite differences in the DFT code, 23 runs (43 to 258 atoms): 344 to 8,558 s each on 16 vCPUs (AMD EPYC, Intel Xeon).", "r²SCAN+rVV10 force constants by finite differences in the DFT code (2 atoms): 29 s on 8 vCPUs (AMD EPYC)."]}